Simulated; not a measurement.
{"formula": "USn2Se4", "space_group": "Pbam", "property": "Mössbauer parameters", "of": {"nucleus": "119Sn"}, "method": {"name": "r²SCAN+rVV10", "program": "dft", "known_error": "In our tests its isomer shifts missed 27 measured ones by 0.12 mm/s on average, and its splittings were typically a quarter off, and too large for tin(II)."}, "notes": ["The parameters are for atoms at rest. Velocities are for the γ ray of 23.87 keV. The splitting has the sign of eQVzz, for the excited level's tabulated quadrupole moment Q of −132 mb (Stone, IAEA, INDC(NDS)-0833, 2021).", "The hyperfine field rests on the calculated magnetic order, leaves out its orbital and dipolar parts, and isn't given as a value. At Sb in Pd₂MnSb it was 15% too large (Phys. Rev. C 13, OSTI 7362589).", "The isomer shift is against CaSnO₃ or SnO₂, from the density at the nucleus by a straight line that is fitted to the measured shifts of 27 sites. How well it ranks similar crystals hasn't been tested.", "Spin–orbit coupling is left out, which can move the gradients at and beside U and Sn. In our tests it moved some heavy elements' by next to nothing, and Bi's in Bi₂Se₃ by over half.", "The gradients are those of the magnetic state, whose order, uneven filling of the orbitals or slight distortion can give a site a gradient or an asymmetry that the structure's symmetry forbids.", "The remaining notes are on the crystal's structure and ground state.", "A partly filled 5f shell has several states in r²SCAN, and a calculation can end in one that is up to 0.1 eV per atom above the lowest, with another gap and another ranking of the magnetic orders.", "The ground state's moments on uranium are the spins alone, without the orbital moments that spin–orbit coupling brings. The real moments on uranium, and their order, may be quite different, or they may vanish.", "r²SCAN puts the filled 5f levels of uranium too high and the empty ones too low, so the real gap may be much wider than r²SCAN's.", "With spin–orbit coupling a gap in r²SCAN+rVV10 is usually too narrow, so it needn't be nearer the real one than the gap without.", "r²SCAN+rVV10 can choose the wrong magnetic order, or give one to a crystal that really has none."], "caution": "The crystal's structure or ground state is in some doubt; see the notes after the results.", "structure": {"cell": {"a": 7.88, "b": 13.058, "c": 4.151}, "sites": [["U", "2a", 0, 0, 0], ["Sn", "4h", 0.1575, 0.3418, 0.5], ["Se", "4g", 0.1193, 0.7965, 0], ["Se", "4h", 0.2389, 0.0421, 0.5]], "relaxed_in": "r²SCAN+rVV10", "starting_structure": "a calculated one from the Alexandria database"}, "values": {"sites": {"Sn": {"isomer_shift_mm_per_s": 3.46, "quadrupole_splitting_mm_per_s": 0.57, "Vzz_1e21_V_per_m2": -6.87, "asymmetry": 0.0, "Vzz_axis": "at 44° to its shortest bond (to Se)", "contact_hyperfine_field_T": null}}}, "ground_state": {"method": "r²SCAN+rVV10", "program": "dft", "energy_above_hull_meV_per_atom": 39, "magnetic_order": "ferromagnetic", "kind_of_order_is_decided_in_this_method": false}, "notes_on_the_results": {"notes": ["At Sn the calculation gives a contact hyperfine field of −9.5 T, counted as positive along the crystal's net spin moment.", "By Löwdin's projections, Sn's valence shell holds 1.85 s and 1.74 p electrons, of which the p orbital along the axis of Vzz holds 0.66 electrons, and the two across it 0.54 each on average. These counts move charge from anions to cations, so they compare only between sites with like neighbours, and to about 0.03 electron. In our tests an imbalance of under 0.2 electron followed the gradient poorly. In a few test crystals an s electron was worth about +3.6 mm/s of shift, and a p electron −0.4.", "The remaining notes are on the crystal's structure and ground state.", "The magnetic order is undecided, since the lowest states are too close to rank with confidence.", "The magnetic order is in doubt, since the runs that ranked the orders may have filled the orbitals differently."]}, "run_times": {"this_property": ["r²SCAN+rVV10 single point with electric field gradients (14 atoms, 210 k-points, spin-polarised): 3.1 min on 16 vCPUs (Intel Xeon).", "r²SCAN+rVV10 single point (14 atoms, 210 k-points, spin-polarised): 3.5 min on 16 vCPUs (Intel Xeon).", "Together these used 1.7 vCPU-hours."]}}